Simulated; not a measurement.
{"formula": "LaRuSn", "space_group": "Pnma", "property": "optical response and colour of a metal", "method": {"name": "r²SCAN", "program": "dft", "known_error": "In our tests on 21 metals, its reflectance near 633 nm missed the measured one by 4 percentage points in the median, but by 19 to 28 in copper, TiN and AuAl₂, and in an earlier test by 38 in VN."}, "notes": ["The spectrum is that of independent particles, without local fields or spin–orbit coupling. The free electrons' damping isn't calculated, but taken as 0.1 eV. The transitions between bands are smeared by 0.1 eV, and their lifetimes, which would smooth peaks and dips, are left out.", "A reflectance is a flat surface's at normal incidence, and the colour is that of its mirror reflection in daylight. They and ε are means over polarisations. The film is free-standing and has that mean ε, and the sunlight is AM1.5G. The sphere is far smaller than the wavelength, and a value for a range is a mean over photon energy. The dip is the lowest clear local minimum from 390 to 750 nm, and its place is only rough.", "r²SCAN misplaces the f levels of La, so the transitions from or to them are unreliable.", "The lowest plasmon is taken as the first energy at which ε₁ rises through zero with an ε₂ under 2, or under 5 if that zero is sharp. The strongest peak of energy loss can lie far higher. Over 8 eV ε₁ often grazes zero, so the plasmon can be many eV wide, and another zero could have counted. Its energy hasn't been tested against measurement."], "values": {"unscreened_plasma_energy_of_free_electrons_eV": 3.27, "least_unscreened_plasma_energy_over_polarisations_eV": 2.82, "polarisation_of_plasmon_and_onset": "along b", "lowest_plasmon_eV": 13.36, "interband_onset_eV": null, "reflectance_percent": {"450 nm": 48, "550 nm": 43, "633 nm": 45, "650 nm": 47}, "permittivity_at_633_nm": {"ε1": 3.0, "ε2": 15}, "dip_in_reflectance": {"wavelength_nm": 550, "reflectance_percent": 43}, "interband_ε2": {"0.5 eV": 34, "0.75 eV": 24, "1 eV": 22, "1.25 eV": 23, "1.5 eV": 22, "2 eV": 14, "3 eV": 14, "5 eV": 11}, "colour_CIELAB": {"L*": 72, "a*": 2, "b*": -4, "C*": 4}, "sunlight_absorbed_by_an_opaque_piece_percent": 49, "daylight_through_a_10_nm_film_percent": 30, "width_of_hyperbolic_range_eV": 0.0, "absorption_of_a_small_sphere_in_water_um2_per_um3": {"400 to 700 nm": 14, "700 to 1350 nm": 5.9}, "mean_interband_ε2_from_800_to_2500_nm": 23}, "structure": {"cell": {"a": 7.35, "b": 4.91, "c": 7.713}, "sites": [["La", "4c", 0.0449, 0.25, 0.1729], ["Ru", "4c", 0.2659, 0.25, 0.9364], ["Sn", "4c", 0.144, 0.25, 0.5942]], "relaxed_in": "r²SCAN", "starting_structure": "a calculated one from the Alexandria database"}, "ground_state": {"method": "r²SCAN", "program": "dft", "energy_above_hull_meV_per_atom": 62, "magnetic_order": "none"}, "notes_on_the_results": {"notes": ["The free electrons' plasma energy is 3.27 eV (3.0 along a, 3.9 along b and 2.8 along c). The plasmon is given for light polarised along b, where the crystal conducts best. That polarisation's ε₁ first rises through zero at 1.45 eV, but with an ε₂ of 16 that is too damped to count as a plasmon. The lowest zero that is sharp, or has little loss, is the plasmon at 13.36 eV.", "For light polarised along b, the ε₂ of the transitions between bands is already over 1 at 0.3 eV, the lowest energy that is looked at, so no onset is given. A clear window, in which it stays under 1 just above the plasmon, is looked for only where the plasmon lies under 5 eV.", "At 633 nm, by axis, ε is 1.1 + 20i along a, 2.5 + 11i along b and 5.6 + 14i along c. Depending on the polarisation, it reflects 52% along a, 41% along b and 43% along c, a contrast of 12 points by the unrounded values.", "The absorption of a small sphere of it in water has no strong, clear peak between 0.5 and 5 eV, but rises to 46 μm² per μm³ by 5 eV. The sphere's plasmon needs ε₁ near −3.5 and a small ε₂.", "From 0.55 eV to 1.44 eV, ε₁ is negative for one polarisation and positive for another, and that is the widest of several such stretches. But to count as hyperbolic it has to be larger in size than ε₂ in both, and no such range is 0.05 eV wide. Within that stretch it comes nearest at 0.92 eV, where ε is 9.4 + 24i along a, −11 + 19i along b and 14 + 24i along c.", "The remaining notes are on the crystal's structure and ground state.", "The crystal lies 62 meV per atom above another structure of this formula, one built by analogy with a form of CeRuSn, in space group C2/m."]}, "run_times": {"this_property": ["r²SCAN single point with independent-particle optics (12 atoms, 224 k-points, 112-point k-mesh for the optics, 230 bands, k·p interpolation between the k-points): 4.9 min on 4 vCPUs (Intel Xeon)."]}}